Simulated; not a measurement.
{"formula": "In4AsP3", "space_group": "P-43m", "property": "a dopant's or impurity's charge states, levels and formation energy", "of": {"defect": "interstitial Si"}, "series": ["Guests between the atoms in In4AsP3 (P-43m)", "Si between the atoms in different crystals"], "results": {"r²SCAN+rVV10": {"method": {"name": "r²SCAN+rVV10 supercell at one k-point, searched from several starting structures in PBEsol, corrected for its size, and set against HSE06's band edges", "program": "VASP 6.6.1 for the supercells and the alignment of the band edges, and our DFT code for the host's permittivities, gap in HSE06 and competing phases, with our own scripts for the search, the relaxations and the size correction", "known_error": "As it's run here, against 10 measured levels of interstitials (all in Si or Ge), this method was 0.08 eV off on average, or 7% of the gap (18% at worst), where guessing mid-gap is 27% off. Any that it didn't find in the gap (2) count as at its edge. That passed our mark. The tests of the method as it's run here weren't blind: the calculation, and our rules for which values count, were refined after results on those cases had been seen, though nothing was fitted to them. Formation energies were checked only for 8 interstitial 3d metals in Si, and were 0.43 eV (16%) from measured ones on average, and mostly too low.", "formation_energies": "They are VASP's, and aren't shifted to our DFT code's, since no repeat in that code gave one. Only one of the host's elements is set by our DFT code's formation energy of the host. VASP's PAW files here are lighter, and on 247 binary compounds such files' formation energies differed from our DFT code's by 2% on average, but by up to 0.6 eV an ion in oxides."}, "values": {"stable_charges": null, "transition_levels": null, "formation_energy_with_fermi_level_at_valence_band_top_eV": null, "formation_energy_with_fermi_level_in_mid_gap_eV": null}}, "HSE06": {"method": {"name": "HSE06 supercell at one k-point, with the atoms relaxed from where r²SCAN+rVV10 left them after a search in PBEsol, and corrected for its size", "program": "Our DFT code, after the semilocal runs in VASP 6.6.1, with our own scripts for the search, the relaxations and the size correction", "known_error": "As it's run here, against 9 measured levels of interstitials (all in Si or Ge), this method was 0.13 eV off on average, or 12% of the gap (28% at worst), where guessing mid-gap is 26% off. Any that it didn't find in the gap (2) count as at its edge. That missed our pass mark, since it lacked over a fifth of the levels. It gave no value for 1 more. The tests of the method as it's run here weren't blind: the calculation, and our rules for which values count, were refined after results on those cases had been seen, though nothing was fitted to them."}, "values": {"stable_charges": null, "transition_levels": null}}, "DD-RSH-CAM": {"method": {"name": "DD-RSH-CAM supercell at one k-point, with the atoms relaxed from where r²SCAN+rVV10 left them after a search in PBEsol, and corrected for its size", "program": "Our DFT code, after the semilocal runs in VASP 6.6.1, with our own scripts for the search, the relaxations and the size correction", "known_error": "As it's run here, against 9 measured levels of interstitials (all in Si or Ge), this method was 0.23 eV off on average, or 20% of the gap (54% at worst), and mostly too high, where guessing mid-gap is 26% off. Any that it didn't find in the gap (2) count as at its edge. That missed our pass mark, since it lacked over a fifth of the levels. It gave no value for 1 more. The tests of the method as it's run here weren't blind: the calculation, and our rules for which values count, were refined after results on those cases had been seen, though nothing was fitted to them."}, "values": {"stable_charges": null, "transition_levels": null}}}, "explaining_quantities": {"about": "These are for the first supercell, and the charges that came out stable, except those whose energy is only an estimate. Each functional relaxes from the last one's structure, and stops once it's predicted to gain under 8 meV more (16 in r²SCAN, after its first step), so distances may be a few hundredths of an Å off its own minimum, or still the last one's. One k-point can split bonds that should be equal, by as much as 6% for a soft centre in a narrow gap, and so a splitting of that size doesn't show a real distortion. A guest's move off its site may be false too. Orbitals are Kohn–Sham ones at the supercell's one k-point, which misses the band edges, and count from that functional's own valence-band top with no correction for the cell's charge, so they aren't transition levels. The nearest atoms needn't all be bonded.", "host_band_edges_on_r²SCAN+rVV10's_structure_with_the_mean_potentials_aligned": {"r²SCAN+rVV10": {"valence_band_top_eV": 0.0, "conduction_band_bottom_eV": 0.81}, "HSE06": {"valence_band_top_eV": -0.21, "conduction_band_bottom_eV": 0.93}}, "r²SCAN+rVV10": {"moments_and_shares": "within VASP's atomic spheres", "by_charge": {"+4": {"is_settled": false, "nearest_atoms_Å": {"P": [2.28, 2.28, 2.35], "As": [2.44]}, "largest_move_of_a_host_atom_Å": 3.12, "the_cell's_moment_μB": 0, "highest_filled_orbital": {"eV": -0.68, "percent_on_the_guest": 0}, "lowest_empty_orbital": {"eV": 0.8, "percent_on_the_guest": 2}}, "+2": {"is_settled": false, "no_atom_moved_in_this_functional": true, "nearest_atoms_Å": {"P": [2.44, 2.44, 2.46], "As": [2.54]}, "largest_move_of_a_host_atom_Å": 0.2, "the_cell's_moment_μB": 0, "highest_filled_orbital": {"eV": 0.0, "percent_on_the_guest": 20}, "lowest_empty_orbital": {"eV": 1.56, "percent_on_the_guest": 19}}, "0": {"is_settled": false, "nearest_atoms_Å": {"P": [2.26, 2.28], "In": [2.46, 2.75]}, "largest_move_of_a_host_atom_Å": 1.2, "the_cell's_moment_μB": 0, "highest_filled_orbital": {"eV": 0.3}, "lowest_empty_orbital": {"eV": 1.82, "percent_on_the_guest": 5}}}}, "HSE06": {"moments_and_shares": "Hirshfeld's and Voronoi's, in our DFT code", "by_charge": {"+4": {"is_settled": false, "nearest_atoms_Å": {"P": [2.28, 2.29, 2.35], "As": [2.44]}, "largest_move_of_a_host_atom_Å": 3.11, "the_cell's_moment_μB": 0, "highest_filled_orbital": {"eV": -0.72, "percent_on_the_guest": 0}, "lowest_empty_orbital": {"eV": 1.2, "percent_on_the_guest": 2}}, "+2": {"is_settled": false, "nearest_atoms_Å": {"P": [2.45, 2.45, 2.46], "As": [2.55]}, "largest_move_of_a_host_atom_Å": 0.19, "the_cell's_moment_μB": 0, "highest_filled_orbital": {"eV": 0.07, "percent_on_the_guest": 15}, "lowest_empty_orbital": {"eV": 1.99, "percent_on_the_guest": 20}}, "0": {"is_settled": false, "nearest_atoms_Å": {"P": [2.27, 2.29], "In": [2.45, 2.75]}, "largest_move_of_a_host_atom_Å": 1.2, "the_cell's_moment_μB": 0, "highest_filled_orbital": {"eV": 0.31, "percent_on_the_guest": 22}, "lowest_empty_orbital": {"eV": 2.24, "percent_on_the_guest": 7}}}}, "DD-RSH-CAM": {"moments_and_shares": "Hirshfeld's and Voronoi's, in our DFT code", "by_charge": {"+4": {"is_settled": false, "nearest_atoms_Å": {"P": [2.27, 2.28, 2.34], "As": [2.43]}, "largest_move_of_a_host_atom_Å": 3.11, "the_cell's_moment_μB": 0, "highest_filled_orbital": {"eV": -0.71, "percent_on_the_guest": 0}, "lowest_empty_orbital": {"eV": 1.29, "percent_on_the_guest": 2}}, "+2": {"is_settled": false, "nearest_atoms_Å": {"P": [2.45, 2.45, 2.46], "As": [2.55]}, "largest_move_of_a_host_atom_Å": 0.19, "the_cell's_moment_μB": 0, "highest_filled_orbital": {"eV": 0.06, "percent_on_the_guest": 15}, "lowest_empty_orbital": {"eV": 2.05, "percent_on_the_guest": 20}}}}}, "structure": {"host": {"relaxed_in": "r²SCAN+rVV10", "relaxed_by": "our DFT code", "cell": {"a": 5.934}, "sites": [["In", "4e", 0.2539, 0.2539, 0.2539], ["As", "1a", 0, 0, 0], ["P", "3c", 0, 0.5, 0.5]], "starting_structure": "an ordered model of a disordered alloy, made by putting other elements into a structure from the Materials Project or the Crystallography Open Database and relaxing it with the learned potential PET-OMat"}, "defect_in_r²SCAN+rVV10": {"supercell_vectors_Å": [[-5.934, -5.934, 5.934], [-5.934, 5.934, 5.934], [-5.934, 0.0, -11.868]], "the_16_nearest_atoms_from_the_guest_by_charge_Å": {"+4, not settled": [["P", 1.34, -1.35, 1.25], ["P", -1.35, 1.34, 1.27], ["P", 1.31, 1.31, -1.45], ["As", -1.43, -1.39, -1.4], ["In", -0.05, -0.07, -3.22], ["In", 2.89, 0.07, 2.77], ["In", -2.88, 2.79, -0.2], ["In", 0.07, 2.89, 2.79], ["In", 0.01, -2.93, 2.82], ["In", -2.94, -0.02, 2.82], ["In", 2.9, -2.93, -0.1], ["In", 2.96, 2.98, -0.03], ["In", -0.07, 3.11, -3.04], ["In", -3.12, -3.08, 0.0], ["In", 3.13, -0.05, -3.12], ["In", 0.06, -3.18, -3.09]], "+2, not settled": [["P", 1.41, 1.42, 1.4], ["P", -1.41, 1.41, -1.41], ["P", -1.42, -1.43, 1.4], ["As", 1.46, -1.47, -1.46], ["In", -0.03, 0.02, 3.1], ["In", -3.13, 0.02, 0.02], ["In", -0.01, 3.13, 0.0], ["In", 0.0, 0.01, -3.15], ["In", 3.16, 0.02, 0.0], ["In", -0.01, -3.17, 0.0], ["As", 1.52, -1.51, 4.48], ["P", 4.48, -1.5, 1.52], ["P", -1.51, -1.5, -4.49], ["As", -4.48, -1.51, -1.55], ["P", 1.52, -4.5, 1.5], ["P", -1.52, -4.5, -1.52]], "0, not settled": [["P", 0.8, -1.97, 0.78], ["P", -2.0, 0.92, 0.59], ["In", -0.57, -0.49, -2.34], ["In", 1.8, 1.92, -0.78], ["In", 2.45, -0.49, 2.07], ["In", -0.72, 2.6, 2.04], ["P", 1.03, 1.22, -3.2], ["P", 0.78, 0.98, 3.36], ["P", 3.84, 0.92, 0.46], ["P", 0.75, 3.95, 0.43], ["In", 2.14, -3.37, -0.97], ["In", -3.58, -0.58, 1.94], ["In", -0.78, -3.51, 2.07], ["In", -3.41, 2.26, -1.18], ["As", -2.27, -2.2, -3.07], ["As", 3.67, -1.84, -2.46]]}}}, "notes": {"on all the methods": ["Charges from +4 to −2 were calculated, in a supercell of 48 atoms whose images lie 10.3 Å apart. There, at one mean-value k-point, away from Γ, VASP relaxed 59 defect structures with PBEsol, and then, with r²SCAN+rVV10, the best at each charge that the defect held. A relaxation stops, often at its first step in the second functional, once it is predicted to gain under 4 meV more in the first or 8 meV in the second (16 after its first step), and that gain is counted. One that runs out of steps may have up to 50 meV left. The size correction (after Kumagai and Oba) uses a static permittivity of 13.2.", "At a charge of +4 at least one starting structure didn't settle, or moved atoms too far out for this cell, and is left out. That near the valence-band top, and at so high a charge, (+4/+2) may not lie in the gap at all, given the error of the correction for the cell's size.", "Only its likeliest places were calculated, so a lower one may have been missed.", "A guest that takes a host atom's site, and leaves that atom between the others, can count as this defect too, but the search often misses such forms. The values aren't compared with those of the two as separate defects, which may cost less.", "At a charge of +4 it has in effect taken one In's site in the first supercell, so the atom without a site is the host's.", "Only the nearest neighbours are listed, so longer bonds may be left out.", "Every value leaves out spin–orbit coupling, which in r²SCAN+rVV10 narrows the host's gap by 0.05 eV (6%).", "The host was relaxed with its symmetry kept. On a coarser k-mesh that both codes took, VASP's gap with the supercell's PAW files differs from our DFT code's in HSE06 by −0.004 eV (−0.3%), and in DD-RSH-CAM by −0.033 eV (−2.8%).", "DD-RSH-CAM's share of exact exchange comes from the electronic permittivity in r²SCAN, and wasn't made self-consistent. Fitted to the screening in the random-phase approximation on r²SCAN's bands, its inverse range is 1.20 Å⁻¹.", "The search can miss a lower structure. In the quickest 59 settled defects of a random sample, twelve further random starting structures at each charge that they held lowered the least energy at some Fermi level by over 0.1 eV in 8, in r²SCAN's first supercell, and by up to 1.3 eV (26% of that gap). This record's search had no such random structures.", "These energies are the first supercell's alone, at one k-point. ", "To scale any error here, 0.1 eV is 8.7% of this crystal's gap in HSE06. The tests and other runs of ours that the methods' notes cite mostly used earlier builds of the programs."], "on r²SCAN+rVV10": ["The band edges are HSE06's, by our DFT code, 1.1 eV apart, with the top placed by VASP. Aligned by the mean electrostatic potential, HSE06's valence-band top lies 0.21 eV below r²SCAN+rVV10's, and its conduction-band bottom 0.12 eV above r²SCAN+rVV10's, whose gap is 0.81 eV with the supercell's settings. Unless it is said below, a deep level stays put while those edges move, so its depth changes by that edge's shift.", "The defect's levels aren't settled, since at a charge of +4 a rearrangement reached the far half of the cell. Started from the same rearrangement, the perfect supercell gains nothing that matters in PBEsol, so the rearrangement is the defect's own, and reaches too far for this cell.", "The study goes on without counting those runs of the defect, so none of the numbers below is settled. As the Fermi level rises through the gap, the defect's charge goes from +4 to +2, then 0. (+4/+2) lies 0.05 eV above the valence-band top and 1.09 eV below the conduction-band bottom. It takes more than one electron at once, but there the charge +3 lies 0.09 eV higher, so near that a negative U isn't shown. (+2/0) lies 0.99 eV above the valence-band top and 0.15 eV below the conduction-band bottom. It takes more than one electron at once (negative U), and there the charge +1 lies 0.13 eV higher by a hydrogen-like estimate.", "At a charge of +2, it has 3 P at 2.45 Å and 1 As at 2.54 Å. At a charge of +4, it has 3 P at 2.28 to 2.35 Å and 1 As at 2.44 Å, and one In atom has moved 3.1 Å away from it. At a charge of 0, it has 2 P at 2.27 Å and 2 In at 2.46 to 2.75 Å, and one In atom has moved 1.2 Å away from it.", "Formation energy, not settled: 2.88 eV with the Fermi level in mid-gap (1.63 eV at the valence-band top and 3.73 eV at the conduction-band bottom), under the conditions of growth that favour the defect most, with a chemical potential, counted from the element at 0 K, of 0.00 eV for Si, in equilibrium with elemental Si.", "These further numbers aren't settled. Another state at a charge of +4 isn't counted, since a rearrangement reached the far half of the cell. If it is counted, then by r²SCAN+rVV10's own states, at +4, +3, +2, +1, 0, −1 and −2, (+4/+2) lies 0.37 eV above the valence-band top.", "The chemical potentials rest on energies at 0 K in r²SCAN+rVV10, by our DFT code, of the elements, the host and any competing phases, each relaxed within its symmetry and searched for lower magnetic states in small cells. Those phases were picked from lists of known and predicted crystals by earlier calculations and learned potentials' estimates, so one may have been missed. Unmeasured cells that seem to be only the host with a little of the guest weren't counted."], "on HSE06": ["The defect's levels aren't settled, since at a charge of +4 a rearrangement reached the far half of the cell. Started from the same rearrangement, the perfect supercell gains nothing that matters in PBEsol, so the rearrangement is the defect's own, and reaches too far for this cell. The study goes on without counting those runs of the defect, so none of the numbers below is settled.", "Our DFT code then relaxed the perfect cell and eight of the defect's structures in HSE06, on the same lattice but without dispersion forces. The perfect cell's atoms hardly moved. The valence-band top and the gap of 1.15 eV are HSE06's by our DFT code for the crystal's own cell, whose atoms were relaxed likewise, but on a k-mesh and with its symmetry kept. That hardly changed the gap.", "At each structure's end our DFT code searched for a lower electronic state, with the net spin free. The atoms were held in that search, so it can miss a state that is lower only once they have moved. For the states that count it found none more than 0.03 eV lower.", "As the Fermi level rises through the gap, the defect's charge goes from +4 to +2, then 0. (+4/+2) lies 0.05 eV above the valence-band top and 1.10 eV below the conduction-band bottom. It takes more than one electron at once, but there the charge +3 lies 0.10 eV higher, so near that a negative U isn't shown. (+2/0) lies 1.08 eV above the valence-band top and 0.06 eV below the conduction-band bottom. It takes more than one electron at once, but there the charge +1 lies 0.04 eV higher by a hydrogen-like estimate, so near that a negative U isn't shown.", "Counting from the valence-band top, the study from r²SCAN+rVV10's energies, in the same gap, has (+4/+2) at 0.05 eV; (+2/0) at 0.99 eV.", "At a charge of +2, it has 3 P at 2.46 Å and 1 As at 2.55 Å. At a charge of +4, it has 3 P at 2.28 to 2.35 Å and 1 As at 2.44 Å, and one In atom has moved 3.1 Å away from it. At a charge of 0, it has 2 P at 2.28 Å and 2 In at 2.45 to 2.75 Å, and one In atom has moved 1.2 Å away from it.", "The defect's own relaxation in HSE06 gained 0.01 eV at +4, 0.01 eV at +3, 0.01 eV at +2, 0.01 eV at +1, 0.01 eV at 0, 0.02 eV at −1 and 0.01 eV at −2.", "These further numbers aren't settled. Another state at a charge of +4 isn't counted, since a rearrangement reached the far half of the cell before the hybrid's own relaxation. If it is counted, then by HSE06's own states, at +4, +3, +2, +1, 0, −1 and −2, (+4/+2) lies 0.33 eV above the valence-band top."], "on DD-RSH-CAM": ["The defect's levels aren't settled, since at a charge of +4 a rearrangement reached the far half of the cell. Started from the same rearrangement, the perfect supercell gains nothing that matters in PBEsol, so the rearrangement is the defect's own, and reaches too far for this cell. The study goes on without counting those runs of the defect, so none of the numbers below is settled.", "Our DFT code then relaxed the perfect cell and eight of the defect's structures in DD-RSH-CAM, on the same lattice but without dispersion forces. The perfect cell's atoms hardly moved. The valence-band top and the gap of 1.18 eV are DD-RSH-CAM's by our DFT code for the crystal's own cell, whose atoms were relaxed likewise, but on a k-mesh and with its symmetry kept. That hardly changed the gap. DD-RSH-CAM's share of exact exchange falls from 100% at short range to 10% at long range, which is the inverse of the crystal's electronic permittivity, and is half way between at 0.4 Å.", "At each structure's end our DFT code searched for a lower electronic state, with the net spin free. The atoms were held in that search, so it can miss a state that is lower only once they have moved. For the states that count it found none more than 0.03 eV lower.", "As the Fermi level rises through the gap, the defect's charge goes from +4 to +2, then +1, then 0. (+4/+2) lies 0.09 eV above the valence-band top and 1.08 eV below the conduction-band bottom. It takes more than one electron at once (negative U), and there the charge +3 lies 0.12 eV higher. (+2/+1) is shallow: no deeper state of its electron was found, and a hydrogen-like model with a calculated band mass of 0.083 free-electron masses binds it by roughly 0.026 eV. (+1/0) is shallow: no deeper state of its electron was found, and a hydrogen-like model with a calculated band mass of 0.083 free-electron masses binds it by under 0.01 eV.", "Counting from the valence-band top, the study from r²SCAN+rVV10's energies, in HSE06's gap of 1.1 eV, has (+4/+2) at 0.05 eV; (+2/0) at 0.99 eV. That puts (+4/+2) 1.09 eV and (+2/0) 0.15 eV below HSE06's conduction-band bottom.", "At a charge of +2, it has 3 P at 2.45 Å and 1 As at 2.55 Å. At a charge of +4, it has 3 P at 2.27 to 2.34 Å and 1 As at 2.43 Å, and one In atom has moved 3.1 Å away from it.", "The defect's own relaxation in DD-RSH-CAM gained 0.01 eV at +4, 0.00 eV at +3, 0.01 eV at +2, 0.01 eV at +1, 0.01 eV at 0, 0.01 eV at −1 and 0.01 eV at −2.", "At a charge of +4 the defect can capture an electron from the conduction-band bottom, which frees 0.96 eV. Its luminescence isn't settled, since its levels aren't, so these numbers are only for information. The atoms then rearrange, by 35.3 amu^½ Å in mass-weighted distance, and give 0.30 eV to phonons, so the emission peaks at 0.67 eV. An atom moves by 1.5 Å or more, even to the nearest copy of the final structure. By the forces that set off that motion, the phonons' mean energy is 16 meV, and so the Huang–Rhys factor is 18. That makes the band 0.16 eV wide at half its height in the cold, and 0.30 eV at 300 K. The two states' parabolas cross 0.37 eV up, which is the classical barrier to capture without light. Any error in DD-RSH-CAM's gap passes into these energies. This capture is at the level (+4/+3), 0.21 eV above the valence-band top and 0.96 eV below the conduction-band bottom. That isn't among the levels above, since the state at a charge of +3 misses being stable by 0.12 eV where it comes nearest. In that state, with one unpaired electron and 42% of the atoms' spin on one Si, three In and two P, it has 3 P at 2.37 Å and 1 As at 2.50 Å. The guest has a host atom's site at a charge of +4 but not at +3, so the zero-phonon line and any relaxation energy include that rearrangement, which a capture may not bring about.", "These further numbers aren't settled. Another state at a charge of +4 isn't counted, since a rearrangement reached the far half of the cell before the hybrid's own relaxation. If it is counted, then by DD-RSH-CAM's own states, at +4, +3, +2, +1, 0, −1 and −2, (+4/+2) lies 0.44 eV above the valence-band top."]}, "run_times": ["HSE06 single point, with a search for lower states, in our DFT code (48 atoms): 139 s on 8 vCPUs (AMD EPYC).", "HSE06 relaxation, with a search for lower states, in our DFT code, 9 runs (48 to 49 atoms): 65 to 737 s each on 8 vCPUs (AMD EPYC, Intel Xeon).", "HSE06 band edges of the host in our DFT code (8 atoms): 8 s on 16 vCPUs (AMD EPYC).", "HSE06 relaxation of the host's own cell in our DFT code (8 atoms): 31 s on 8 vCPUs (Intel Xeon).", "HSE06 band edges of the host in our DFT code (8 atoms): 15 s on 8 vCPUs (AMD EPYC).", "DD-RSH-CAM single point, with a search for lower states, in our DFT code, 2 runs (48 to 49 atoms): 132 to 190 s each on 8 vCPUs (AMD EPYC).", "DD-RSH-CAM relaxation, with a search for lower states, in our DFT code, 9 runs (48 to 49 atoms): 64 to 587 s each on 8 vCPUs (AMD EPYC, Intel Xeon).", "DD-RSH-CAM band edges of the host in our DFT code (8 atoms): 11 s on 16 vCPUs (AMD EPYC).", "DD-RSH-CAM relaxation of the host's own cell in our DFT code (8 atoms): 18 s on 8 vCPUs (AMD EPYC).", "DD-RSH-CAM band edges of the host in our DFT code (8 atoms): 14 s on 8 vCPUs (AMD EPYC)."]}